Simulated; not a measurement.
{"formula": "HfZr3Si2", "space_group": "Fmm2", "property": "plasma frequency and Fermi velocity", "method": {"name": "r²SCAN", "program": "The DFT code and BoltzTraP2 26.3.1", "known_error": "In our tests on 28 metals, its plasma frequencies missed the measured ones by 13% in the median and were mostly too high, most of all in the magnets Fe and FeSn, at 1.7 and 2.6 times the measured."}, "notes": ["BoltzTraP2 interpolated the bands from 313 irreducible k-points. The sums over the Fermi surface are at 300 K, without spin–orbit coupling. The plasma frequency is Drude's, unscreened. All electrons are taken to have one mean free path λ, which isn't calculated. Correlations that make electrons heavier are left out."], "structure": {"cell": {"a": 5.264, "b": 9.326, "c": 9.377}, "sites": [["Hf", "4a", 0, 0, 0], ["Zr", "4a", 0, 0, 0.3156], ["Zr", "8c", 0, 0.1569, 0.6577], ["Si", "8b", 0.25, 0.25, 0.4083]], "relaxed_in": "r²SCAN", "starting_structure": "a calculated one from the Open Quantum Materials Database"}, "values": {"plasma_frequency_eV": 3.41, "rms_fermi_velocity_1e5_m_per_s": 4.43, "resistivity_times_mean_free_path_1e-16_ohm_m2": 20.0, "lowest_plasma_frequency_eV": 2.76, "highest_plasma_frequency_eV": 4.42, "resistivity_times_mean_free_path_along_best_axis_1e-16_ohm_m2": 12.2, "resistivity_times_mean_free_path_along_worst_axis_1e-16_ohm_m2": 30.0}, "ground_state": {"method": "r²SCAN", "program": "dft", "energy_above_hull_meV_per_atom": 3, "magnetic_order": "none"}, "notes_on_the_results": {"notes": ["The plasma frequency is 4.42 eV along a, 2.77 along b and 2.76 along c, with a root mean square of 3.41. On their own k-mesh, these sums have 0.43 states per eV and atom at the Fermi level.", "The resistivity times λ is 12.2 × 10⁻¹⁶ Ω m² along a, 28.7 along c and 30.0 along b, with a harmonic mean of 20.0."]}, "run_times": {"this_property": ["r²SCAN single point with band energies (6 atoms, 360 k-points, bands at 115 k-points): 18 s on 4 vCPUs (AMD EPYC).", "r²SCAN single point with band energies, 2 runs (6 atoms, 360 k-points): 18 s (bands at 313 k-points) and 19 s (bands at 320 k-points) on 16 vCPUs (AMD EPYC).", "BoltzTraP2, band interpolation and Boltzmann transport, 2 runs (6 atoms, 5 bands): 5 s (115 irreducible k-points) and 5 s (313 irreducible k-points) on 4 vCPUs (AMD EPYC).", "Together these used 12 vCPU-minutes."]}}